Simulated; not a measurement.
{"material": "an amorphous solid of 72.2% SiO₂, 27.8% Na₂O by moles", "nominal_atomic_percent": {"Na": 18.53, "O": 57.4, "Si": 24.07}, "how_its_cells_were_made": "The learned potential PET-MAD-S 1.6 cooled 6 melts of about 98 atoms (starting temperature 3600 to 4200 K) at 79 to 93 K/ps, with its pressure corrected to DFT's, to 45% of their starting temperature, and then to 300 K in a few ps. VASP, in r²SCAN+rVV10 without spin, then relaxed each glass's atoms and volume at 0 K. Springs kept the hot anions from pairing. So fast a quench leaves more disorder than a real glass has, and the composition may really crystallise or unmix.", "cell": "Number 2 of 6. One cell's values scatter about the glass's.", "atoms_in_the_cell": {"Na": 18, "O": 55, "Si": 23}, "structure": {"method": "A learned potential's quench, last relaxed in r²SCAN+rVV10 by our DFT code.", "cubic_cell_side_angstrom": 10.976, "positions_angstrom": {"Na": [[10.26, 9.34, 6.76], [9.81, 2.42, 2.74], [4.48, 9.63, 1.98], [6.96, 0.92, 3.64], [4.96, 6.14, 6.95], [0.95, 3.88, 4.03], [0.65, 6.66, 9.94], [2.51, 4.94, 1.26], [2.69, 3.5, 8.6], [4.42, 2.78, 5.84], [7.91, 4.3, 4.95], [0.82, 3.13, 0.35], [7.36, 8.88, 1.69], [0.86, 6.74, 6.29], [4.71, 0.86, 8.56], [8.41, 6.61, 7.44], [10.24, 0.63, 9.51], [4.88, 4.75, 10.29]], "O": [[0.83, 4.49, 9.26], [2.28, 5.34, 5.3], [6.9, 10.81, 7.72], [3.01, 1.59, 7.31], [4.72, 6.41, 4.78], [9.9, 3.66, 7.5], [9.48, 6.55, 0.85], [7.17, 6.58, 10.58], [1.62, 0.23, 0.88], [7.0, 8.39, 8.72], [1.91, 10.47, 6.06], [9.22, 9.85, 8.64], [4.7, 4.13, 8.01], [7.15, 10.37, 10.35], [0.36, 1.55, 6.82], [9.27, 6.01, 3.44], [9.7, 7.39, 5.74], [8.98, 0.37, 3.11], [5.27, 1.3, 10.76], [8.15, 1.64, 9.06], [6.36, 2.31, 7.23], [7.02, 4.94, 7.02], [8.9, 8.67, 3.48], [5.71, 8.03, 2.85], [3.7, 1.36, 1.93], [3.9, 4.22, 3.52], [4.89, 6.87, 9.06], [0.71, 9.17, 10.46], [6.21, 5.37, 2.93], [5.3, 3.39, 1.46], [6.31, 10.87, 1.79], [8.18, 4.24, 0.45], [9.34, 5.51, 9.39], [10.88, 10.08, 4.48], [7.28, 6.96, 4.75], [9.8, 3.0, 10.07], [2.85, 6.62, 10.76], [2.19, 8.79, 1.68], [7.75, 1.78, 0.5], [8.77, 1.42, 6.5], [0.15, 4.71, 1.9], [10.64, 9.73, 1.84], [0.36, 7.23, 2.6], [3.23, 3.09, 10.87], [6.9, 3.72, 9.44], [3.09, 8.96, 9.35], [0.9, 8.14, 8.04], [1.98, 8.51, 4.3], [6.15, 2.94, 4.06], [1.35, 10.81, 8.53], [5.14, 8.34, 10.87], [10.05, 3.12, 4.93], [1.17, 2.27, 2.48], [2.87, 6.48, 2.91], [2.24, 0.0, 3.48]], "Si": [[6.64, 0.57, 0.43], [5.98, 6.79, 3.74], [5.47, 3.91, 3.01], [4.31, 2.29, 0.73], [1.85, 7.72, 2.87], [2.13, 1.07, 2.24], [3.78, 7.68, 10.09], [8.85, 7.3, 4.41], [3.39, 5.62, 4.23], [10.29, 4.15, 9.0], [9.8, 10.03, 3.23], [7.59, 1.33, 7.6], [10.05, 2.47, 6.36], [6.26, 3.86, 7.9], [8.09, 2.89, 10.31], [1.72, 0.7, 7.16], [1.52, 10.05, 4.57], [7.68, 9.9, 8.88], [8.53, 5.68, 10.83], [6.17, 7.58, 9.83], [10.31, 6.02, 2.18], [1.01, 9.71, 0.97], [1.49, 9.23, 8.99]]}}, "density": {"method": "The volume that VASP's r²SCAN+rVV10 gave after the learned potential's quench.", "known_error": "It was 4% from the measured density (root mean square) in 45 oxide glasses and dense films.", "g_per_cm3": 2.44}, "thermal_conductivity": {"method": "Calculated by the harmonic theory of Allen and Feldman, in r²SCAN+rVV10 without spin, by our plane-wave PAW DFT code. That relaxed the cell's atoms again at its volume, to 0.003 eV/Å, and found its force constants by perturbation theory, at 500 eV and Γ. They were interpolated to 4×4×4 wavevectors, with the long-ranged forces of the Born charges. A mode's diffusivity sums its couplings to the others by the heat flux, and we gave that sum's delta function a Gaussian's standard deviation of 1.3 meV, which is four spacings of the lower half of the modes. The modes have Bose–Einstein statistics, and the structure is frozen at every temperature. Anharmonicity, the long free paths of sound waves, any electrons' heat and a film's interfaces are left out.", "known_error": "It usually reads low, and it failed its check on films. For about 55 bulk oxide glasses at room temperature, it gave a median 0.8 of the measured value, and 0.65 to 1.1 for eight in ten. About a quarter of those were measured as diffusivities, which we multiplied by our own heat capacities. For 19 oxide and nitride films the median was 0.8 too, but that range was 0.5 to 1.6, and it predicted the changes between one laboratory's films no better than assuming none. In–Zn and In–Ga–Zn oxides read 0.45 to 0.75, and no oxide of Hf or Zr could be checked. Other temperatures are nearly unchecked, and the cold values can be much lower still, as Si₃N₄'s was at 100 K.", "at_300_k_w_per_m_k": 0.785, "along_x_y_and_z_at_300_k_w_per_m_k": [0.85, 0.858, 0.646], "by_temperature_w_per_m_k": {"100 K": 0.443, "150 K": 0.583, "200 K": 0.673, "250 K": 0.737, "300 K": 0.785, "400 K": 0.85, "500 K": 0.892, "600 K": 0.919}}, "dielectric_response": {"method": "Perturbation theory in r²SCAN+rVV10 by our DFT code, on a shifted 2×2×2 mesh, with the ions' part from the harmonic modes at Γ. One soft mode can dominate that part in a cell.", "known_error": "These weren't themselves checked against measurements. In 356 oxide cells both constants were a median 2% above those of a method in VASP, whose static constant erred by about 25% against measured oxides. That one was 1.6 to 1.8 times too high for five of nine films with much La or Zr, and only 0.4 to 0.6 of the four highest measured constants, those of Nb₂O₅, SrTa₂O₆, LaLuO₃ and a bismuth borate.", "electronic_dielectric_constant": 2.25, "static_dielectric_constant": 6.22, "mean_born_charges_e": {"Na": 1.07, "O": -1.59, "Si": 2.97}}, "run_times": ["r²SCAN+rVV10 relaxation, perturbation theory with a field and Allen–Feldman sums in our DFT code (96 atoms): 427 s on 16 vCPUs (AMD EPYC)."]}